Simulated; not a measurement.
{"formula": "CsRbSr2Bi2", "space_group": "P4mm", "property": "electric field gradients and quadrupole couplings", "method": {"name": "r²SCAN+rVV10", "program": "dft", "known_error": "In our tests on 74 crystals, 83 quadrupole couplings of various elements lay typically 10% from the measured ones, and within 25% four times in five, though small ones can be far off."}, "notes": ["The gradients are for atoms at rest. Vzz is the tensor's principal value of largest size. A coupling is the size of eQVzz/h, for the isotope's tabulated quadrupole moment Q (Stone, IAEA, INDC(NDS)-0833, 2021, and for Bi arXiv:2503.19488). A site's number counts its element's sites in the structure's order. The gradients are calculated with harder PAW data than usual, which can change the gradients at elements other than Bi by about a tenth.", "Spin–orbit coupling is left out, which can move the gradients at and beside Bi. In our tests it moved some heavy elements' by next to nothing, and Bi's in Bi₂Se₃ by over half.", "The remaining notes are on the crystal's structure and ground state.", "Without spin–orbit coupling, the gap in r²SCAN+rVV10 of a compound of Pb, Bi or Po can be far wider than the real one, as it is in PbTe and Bi₂Te₃.", "With spin–orbit coupling a gap in r²SCAN+rVV10 is usually too narrow, so it needn't be nearer the real one than the gap without."], "structure": {"cell": {"a": 5.72, "c": 8.821}, "sites": [["Cs", "1a", 0, 0, 0], ["Rb", "1b", 0.5, 0.5, 0.2622], ["Sr", "2c", 0.5, 0, 0.6323], ["Bi", "1a", 0, 0, 0.4305], ["Bi", "1b", 0.5, 0.5, 0.836]], "relaxed_in": "r²SCAN+rVV10", "starting_structure": "a calculated one from the Open Quantum Materials Database"}, "values": {"sites": {"Cs": {"Vzz_1e21_V_per_m2": 0.026, "asymmetry": 0.0, "isotope": "133Cs", "quadrupole_coupling_size_MHz": 0.0022, "highest_NQR_line_MHz": 0.0005}, "Rb": {"Vzz_1e21_V_per_m2": -0.86, "asymmetry": 0.0, "isotope": "87Rb", "quadrupole_coupling_size_MHz": 2.76, "highest_NQR_line_MHz": 1.38}, "Sr": {"Vzz_1e21_V_per_m2": 2.84, "asymmetry": 0.06, "isotope": "87Sr", "quadrupole_coupling_size_MHz": 20.9, "highest_NQR_line_MHz": 3.49}, "Bi1": {"Vzz_1e21_V_per_m2": 5.85, "asymmetry": 0.0, "Vzz_axis": "along c", "isotope": "209Bi", "quadrupole_coupling_size_MHz": 59.7, "highest_NQR_line_MHz": 9.95}, "Bi2": {"Vzz_1e21_V_per_m2": 12.6, "asymmetry": 0.0, "Vzz_axis": "along c (towards a neighbouring Rb)", "isotope": "209Bi", "quadrupole_coupling_size_MHz": 129, "highest_NQR_line_MHz": 21.5}}}, "ground_state": {"method": "r²SCAN+rVV10", "program": "dft", "energy_above_hull_meV_per_atom": 15, "magnetic_order": "none"}, "notes_on_the_results": {"notes": ["By Löwdin's projections, Bi1's p orbital along the axis of Vzz holds 1.33 electrons, and the two across it 1.41 each on average; Bi2's p orbital along the axis of Vzz holds 1.37 electrons, and the two across it 1.38 each on average. These counts move charge from anions to cations, so they compare only between sites with like neighbours, and to about 0.03 electron. In our tests an imbalance of under 0.2 electron followed the gradient poorly."]}, "run_times": {"this_property": ["r²SCAN+rVV10 single point with electric field gradients (6 atoms, 150 k-points, 800 eV cutoff): 27 s on 4 vCPUs (AMD EPYC).", "r²SCAN+rVV10 single point (6 atoms, 150 k-points): 11 s on 4 vCPUs (AMD EPYC).", "Together these used 2.5 vCPU-minutes."]}}